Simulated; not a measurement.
{"formula": "Sr8NiAu2", "space_group": "C2/m", "property": "a calculation that gave no result", "of": {"calculation": "the spins' linear response", "settings": {"transition": "Curie", "functional": "r2SCAN"}}, "method": {"name": "the spins' linear response, for the crystal as relaxed in r²SCAN", "program": "dft"}, "caution": "The crystal's structure or ground state is in some doubt; see the notes after the results.", "structure": {"cell": {"a": 13.382, "b": 9.659, "c": 7.398, "beta": 107.91}, "sites": [["Sr", "4i", 0.1334, 0, 0.7538], ["Sr", "4i", 0.4208, 0, 0.2306], ["Sr", "8j", 0.1432, 0.2033, 0.2509], ["Ni", "2a", 0, 0, 0], ["Au", "4i", 0.3148, 0, 0.5578]], "relaxed_in": "r²SCAN", "starting_structure": "a calculated one from the Alexandria database"}, "ground_state": {"method": "r²SCAN", "program": "dft", "energy_above_hull_meV_per_atom": 39, "magnetic_order": "ferromagnetic", "kind_of_order_is_decided_in_this_method": false}, "notes_on_the_results": {"notes": ["The calculation in r²SCAN gave no ordering temperature. In this calculation the moments die, so there is nothing to couple.", "The remaining notes are on the crystal's structure and ground state.", "The magnetic order is undecided, since no order with opposed spins was tried. DFT often gives a metal weak moments that the real one lacks, so this one's may not be real."]}, "run_times": {"this_calculation": ["r²SCAN single point (11 atoms, 36 k-points, spin-polarised, light settings): 27 s on 4 vCPUs (AMD EPYC)."]}}